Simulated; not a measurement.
{"material": "amorphous SiO₂/largely crystalline HfO₂ with an oxide layer of 75% Ge and 25% Be", "family": "dipole layers between amorphous silica and largely crystalline hafnia", "design": {"dopant": "Ge", "codopant": "Be", "share": 25}, "added_cations_1e14_per_cm2": {"Be": 1.81, "Ge": 5.44}, "method": "Learned potentials made this structure. NEP89 quenched the two films, and PET-MAD relaxed them, and then, with every mass set to 25 u, melted the middle of the stack at 5000 K, held it at 3200 K for 4.5 ps, cooled it to 1400 K in 9 ps and then to 100 K, and relaxed it. r²SCAN at 500 eV (PAW, Γ point, dipole correction) then relaxed it for up to 12 steps, towards 0.12 eV/Å. Atoms tagged 0 stayed where the potentials put them, and those tagged 2 moved as one body. The undoped stacks' and crystalline oxides' values were calculated beforehand in the DFT code, with the same PAW files. A threshold shift is the vacuum step of a blank, which is the same stack with a layer of HfO₂, less this stack's.", "check_against_measurements": "This method missed its check: for six elements, differences between mean shifts were 0.32 V off, where 0.25 was allowed and predicting no change gives 0.44. That supports a large change's direction, and not its size. The other quantities are unchecked. No measured shift was compared for Be. No measured shift was compared for Ge.", "limits": "There is no silicon channel, gate metal or fixed charge, and the layer was put at the interface by hand. The potentials have no explicit long-range electrostatics. PET-MAD's energies favour large dipoles more than r²SCAN's do, so it probably exaggerates differences between layers. The slab's free faces can set its gap. The melt's height is fixed by an assumed volume for each oxide, which the added thickness mostly repeats.", "note": "This is one small glass. Its step scatters from glass to glass by 0.6 to 1.2 V, depending on the layer, so only the mean of many is a prediction. A state's shares are as the DFT code divides it among the atoms, and another division would give other shares.", "zero_of_the_shifts": "The blank only adds HfO₂ to HfO₂, which should shift nothing, yet its vacuum step lies 0.26 ± 0.05 V from that of the stack with no layer, for an unknown cause. So the zero of these shifts is unsure by about that much, and those from the blank were mostly more negative than the measured ones. This layer's mean shift is negative from the blank and positive from the stack with no layer, so the calculation doesn't show which way it moves a threshold.", "threshold_shift_of_all_cells_V": {"mean": -0.013, "standard_error": 0.083, "cells": 125, "mean_from_the_stack_with_no_layer": 0.26}, "r2SCAN": {"vacuum_step_hafnia_less_silica_eV": -1.858, "slab_gap_eV": 3.6, "highest_filled_state_shares": {"O": 0.94, "Si": 0.0, "Hf": 0.05, "Ge": 0.0, "Be": 0.0}, "lowest_empty_state_shares": {"O": 0.45, "Si": 0.0, "Hf": 0.55, "Ge": 0.0, "Be": 0.0}, "threshold_shift_V": 0.183, "largest_force_left_eV_per_angstrom": 0.078, "dopants": {"Be": {"effective_coordination_number": 3.36, "oxygen_bond_angstrom": 1.57, "share_of_its_oxygens_on_Si": 0.4, "share_of_its_oxygens_on_Hf": 0.4}, "Ge": {"effective_coordination_number": 4.11, "oxygen_bond_angstrom": 1.764, "share_of_its_oxygens_on_Si": 0.5, "share_of_its_oxygens_on_Hf": 0.25}}, "Si_O_Si_bridges": 38, "oxygens_on_one_Si": 20, "O_O_bonds": 0}, "structure_from_the_learned_potentials": {"cell_angstrom": [10.5, 10.5, 29.0], "elements": "O O O Si O O O Si Si Si O O O O Si O O O O O O O O O O Si Si O O O Si Si O Si O O Si O O O Si Si Si O Si O O Si O O O O O O O O Si O Si O O Si Si O Si O Si Si O Si O O O Hf O O Hf O O Hf O O O Hf O O Hf Hf Hf O O Hf Hf O O O Hf Hf O O O O O O O Hf O Hf Hf Hf O O O O O O O Hf O O Hf O O Hf O Hf O O O Hf Hf O Hf O O O O O O O O Hf Hf O Ge O Ge O O O Be O O O O Ge O Ge O O O Ge Ge Be O O", "tags": "1001110110101101100000101001101011100010000010100111001000101100001101112212211111121222211122112122221221111212122211112211211111112121122221211111111111111111111111", "positions_angstrom": [[7.163, 9.78, 12.097], [8.244, 7.063, 5.248], [1.873, 1.411, 7.067], [1.342, 3.609, 11.179], [0.924, 4.118, 14.614], [2.727, 6.233, 10.175], [1.326, 9.439, 7.336], [6.88, 6.725, 10.563], [9.627, 2.713, 9.62], [7.905, 9.722, 8.544], [5.137, 3.108, 13.84], [9.821, 8.393, 6.526], [6.82, 4.008, 11.911], [0.87, 5.044, 11.799], [4.308, 3.884, 6.457], [8.01, 2.955, 18.755], [6.949, 6.462, 12.188], [9.495, 9.501, 8.873], [7.973, 9.884, 5.333], [5.726, 4.216, 5.733], [7.394, 2.097, 5.6], [3.8, 10.243, 7.562], [1.321, 6.77, 14.204], [7.485, 3.846, 7.65], [7.281, 5.624, 9.475], [7.238, 3.66, 6.037], [0.405, 1.994, 6.817], [0.132, 2.562, 10.883], [5.261, 6.85, 10.362], [1.698, 5.361, 7.803], [4.447, 2.034, 14.828], [2.68, 9.256, 8.184], [2.137, 3.647, 9.769], [2.947, 9.672, 11.324], [8.184, 2.125, 10.053], [7.784, 0.582, 7.663], [1.443, 4.853, 6.273], [3.001, 4.612, 5.762], [2.211, 2.998, 12.389], [8.394, 4.509, 5.258], [8.338, 4.94, 8.508], [3.43, 1.327, 7.457], [1.965, 6.646, 8.742], [0.536, 7.417, 8.799], [6.032, 10.321, 11.037], [4.382, 4.26, 8.06], [9.484, 4.309, 9.445], [0.031, 8.687, 7.929], [7.431, 8.528, 7.505], [2.429, 9.526, 9.79], [8.759, 8.221, 13.016], [4.577, 9.667, 11.295], [0.649, 3.451, 6.18], [0.347, 5.81, 5.469], [5.851, 1.41, 11.312], [4.195, 2.248, 6.37], [9.213, 5.822, 5.784], [9.158, 5.789, 7.411], [6.46, 2.935, 18.067], [9.852, 1.128, 5.936], [3.046, 1.407, 14.249], [1.977, 1.553, 13.063], [8.248, 0.815, 6.109], [3.086, 7.684, 8.124], [8.273, 8.459, 6.09], [10.147, 2.132, 8.212], [4.15, 5.79, 10.889], [3.701, 3.476, 9.32], [3.798, 1.894, 8.929], [10.427, 3.614, 15.786], [4.337, 5.614, 12.539], [6.7, 10.026, 9.604], [9.194, 1.033, 21.476], [5.27, 9.869, 22.177], [5.468, 3.872, 18.951], [3.996, 2.727, 23.374], [5.469, 6.19, 21.864], [2.184, 7.871, 17.865], [2.056, 6.33, 19.892], [3.62, 4.772, 19.396], [9.873, 4.877, 16.657], [9.985, 5.795, 19.585], [9.121, 2.828, 15.168], [2.89, 7.752, 23.121], [2.23, 4.745, 17.789], [1.102, 4.403, 21.681], [5.363, 2.657, 21.834], [7.824, 0.99, 23.012], [0.432, 6.399, 21.664], [6.79, 8.706, 14.574], [5.294, 0.693, 15.179], [9.495, 1.244, 18.715], [2.65, 4.406, 22.984], [3.45, 9.707, 23.569], [8.967, 3.886, 21.201], [9.552, 7.954, 21.107], [0.031, 2.601, 21.941], [2.486, 2.686, 17.36], [6.069, 8.138, 22.666], [6.918, 5.977, 23.361], [3.856, 4.31, 21.338], [6.384, 4.375, 21.457], [9.263, 5.413, 13.523], [8.784, 9.511, 22.974], [1.195, 8.347, 22.211], [0.843, 6.301, 18.175], [2.189, 0.684, 17.805], [5.286, 9.3, 15.7], [6.348, 10.128, 18.697], [8.045, 7.611, 22.536], [9.802, 0.052, 17.044], [9.192, 2.66, 23.494], [4.706, 9.064, 17.695], [1.519, 2.736, 23.546], [1.62, 6.161, 23.425], [1.174, 0.744, 22.006], [0.332, 10.23, 19.47], [8.73, 8.894, 16.066], [3.98, 2.801, 16.173], [7.342, 6.613, 20.84], [10.281, 9.84, 21.413], [3.923, 7.78, 21.463], [4.803, 6.333, 19.652], [2.155, 0.902, 19.859], [6.207, 0.047, 23.752], [7.852, 5.083, 16.204], [5.467, 9.239, 20.188], [0.454, 2.21, 19.86], [7.542, 5.805, 17.938], [3.765, 8.115, 19.332], [8.089, 5.116, 19.709], [0.578, 2.574, 16.814], [7.956, 4.303, 22.859], [8.313, 1.79, 12.747], [6.487, 0.928, 21.447], [5.867, 1.43, 18.146], [6.689, 3.509, 16.577], [6.717, 2.742, 23.342], [9.348, 6.036, 22.872], [3.873, 0.93, 21.498], [4.075, 6.018, 23.383], [1.096, 9.481, 17.227], [2.749, 1.126, 23.145], [3.104, 2.662, 19.269], [5.708, 4.627, 13.137], [7.904, 7.933, 10.35], [2.21, 8.284, 14.13], [2.388, 8.551, 12.386], [0.496, 1.312, 13.676], [8.168, 10.496, 19.308], [7.695, 9.466, 13.57], [3.795, 8.346, 14.843], [8.41, 6.972, 15.405], [4.48, 4.218, 10.513], [8.681, 10.377, 14.56], [7.268, 2.394, 11.521], [2.309, 0.541, 11.863], [8.01, 6.691, 13.626], [1.269, 9.295, 15.25], [7.116, 9.26, 17.039], [6.687, 5.449, 14.415], [0.509, 5.425, 13.469], [9.312, 1.439, 14.071], [8.138, 8.633, 11.649], [10.187, 7.918, 17.279], [2.71, 9.574, 20.043]]}, "structure_after_r2SCAN": {"cell_angstrom": [10.5, 10.5, 29.0], "elements": "O O O Si O O O Si Si Si O O O O Si O O O O O O O O O O Si Si O O O Si Si O Si O O Si O O O Si Si Si O Si O O Si O O O O O O O O Si O Si O O Si Si O Si O Si Si O Si O O O Hf O O Hf O O Hf O O O Hf O O Hf Hf Hf O O Hf Hf O O O Hf Hf O O O O O O O Hf O Hf Hf Hf O O O O O O O Hf O O Hf O O Hf O Hf O O O Hf Hf O Hf O O O O O O O O Hf Hf O Ge O Ge O O O Be O O O O Ge O Ge O O O Ge Ge Be O O", "tags": "1001110110101101100000101001101011100010000010100111001000101100001101112212211111121222211122112122221221111212122211112211211111112121122221211111111111111111111111", "positions_angstrom": [[7.221, 9.751, 12.06], [8.244, 7.063, 5.248], [1.873, 1.411, 7.067], [1.371, 3.542, 11.158], [0.956, 4.021, 14.616], [2.727, 6.224, 10.165], [1.326, 9.439, 7.336], [6.877, 6.714, 10.534], [9.62, 2.711, 9.612], [7.905, 9.722, 8.544], [5.127, 3.101, 13.793], [9.821, 8.393, 6.526], [6.848, 3.976, 11.902], [0.952, 4.977, 11.8], [4.308, 3.884, 6.457], [8.042, 2.926, 18.612], [6.986, 6.42, 12.145], [9.495, 9.501, 8.873], [7.973, 9.884, 5.333], [5.726, 4.216, 5.733], [7.394, 2.097, 5.6], [3.8, 10.243, 7.562], [1.451, 6.642, 14.209], [7.485, 3.846, 7.65], [7.257, 5.607, 9.451], [7.238, 3.66, 6.037], [0.405, 1.994, 6.817], [0.138, 2.528, 10.859], [5.258, 6.841, 10.35], [1.698, 5.361, 7.803], [4.491, 2.033, 14.818], [2.68, 9.256, 8.184], [2.146, 3.635, 9.746], [2.998, 9.58, 11.323], [8.17, 2.123, 10.017], [7.784, 0.582, 7.663], [1.443, 4.853, 6.273], [3.001, 4.612, 5.762], [2.254, 2.892, 12.334], [8.394, 4.509, 5.258], [8.338, 4.94, 8.508], [3.43, 1.327, 7.457], [1.965, 6.646, 8.742], [0.536, 7.417, 8.799], [6.06, 10.291, 11.039], [4.382, 4.26, 8.06], [9.479, 4.311, 9.453], [0.031, 8.687, 7.929], [7.431, 8.528, 7.505], [2.453, 9.529, 9.793], [8.824, 8.171, 12.935], [4.623, 9.603, 11.292], [0.649, 3.451, 6.18], [0.347, 5.81, 5.469], [5.861, 1.37, 11.345], [4.195, 2.248, 6.37], [9.213, 5.822, 5.784], [9.158, 5.789, 7.411], [6.479, 2.883, 17.961], [9.852, 1.128, 5.936], [3.031, 1.45, 14.332], [2.014, 1.491, 13.091], [8.248, 0.815, 6.109], [3.086, 7.684, 8.124], [8.273, 8.459, 6.09], [10.147, 2.132, 8.212], [4.146, 5.787, 10.881], [3.71, 3.472, 9.314], [3.798, 1.894, 8.929], [10.406, 3.553, 15.759], [4.347, 5.611, 12.526], [6.701, 10.029, 9.594], [9.159, 1.004, 21.348], [5.235, 9.841, 22.049], [5.503, 3.816, 18.873], [3.961, 2.698, 23.246], [5.434, 6.162, 21.736], [2.24, 7.77, 17.742], [2.017, 6.255, 19.794], [3.619, 4.716, 19.261], [9.872, 4.838, 16.598], [9.944, 5.761, 19.465], [9.11, 2.788, 15.109], [2.854, 7.724, 22.993], [2.232, 4.686, 17.666], [1.067, 4.374, 21.553], [5.328, 2.628, 21.706], [7.788, 0.962, 22.884], [0.397, 6.371, 21.536], [6.876, 8.665, 14.519], [5.337, 0.668, 15.082], [9.566, 1.242, 18.526], [2.614, 4.377, 22.856], [3.415, 9.679, 23.441], [8.933, 3.858, 21.08], [9.518, 7.936, 20.975], [-0.004, 2.572, 21.813], [2.475, 2.633, 17.232], [6.034, 8.11, 22.538], [6.883, 5.949, 23.233], [3.821, 4.282, 21.21], [6.349, 4.347, 21.329], [9.331, 5.358, 13.45], [8.748, 9.483, 22.846], [1.16, 8.319, 22.083], [0.844, 6.23, 18.074], [2.199, 0.647, 17.675], [5.355, 9.273, 15.613], [6.405, 10.09, 18.611], [8.009, 7.583, 22.408], [9.876, -0.034, 16.903], [9.157, 2.631, 23.366], [4.733, 9.058, 17.581], [1.484, 2.707, 23.418], [1.585, 6.133, 23.297], [1.138, 0.716, 21.878], [0.354, 10.212, 19.36], [8.77, 8.842, 15.992], [4.076, 2.788, 16.187], [7.318, 6.58, 20.717], [10.246, 9.812, 21.284], [3.888, 7.752, 21.334], [4.794, 6.28, 19.523], [2.164, 0.862, 19.742], [6.172, 0.018, 23.624], [7.852, 5.035, 16.119], [5.497, 9.18, 20.078], [0.454, 2.185, 19.739], [7.495, 5.785, 17.822], [3.812, 8.08, 19.19], [8.056, 5.088, 19.586], [0.501, 2.506, 16.82], [7.921, 4.275, 22.731], [8.399, 1.758, 12.653], [6.452, 0.9, 21.319], [5.897, 1.376, 18.05], [6.702, 3.45, 16.467], [6.682, 2.714, 23.214], [9.313, 6.008, 22.744], [3.838, 0.902, 21.37], [4.04, 5.99, 23.255], [1.167, 9.398, 17.129], [2.714, 1.098, 23.017], [3.107, 2.621, 19.128], [5.718, 4.613, 13.098], [7.901, 7.917, 10.299], [2.32, 8.164, 14.063], [2.465, 8.389, 12.313], [0.525, 1.268, 13.678], [8.226, 10.511, 19.15], [7.774, 9.405, 13.508], [3.92, 8.266, 14.729], [8.486, 6.911, 15.322], [4.485, 4.213, 10.512], [8.722, 10.331, 14.482], [7.277, 2.366, 11.499], [2.374, 0.4, 11.98], [8.08, 6.64, 13.554], [1.399, 9.208, 15.162], [7.153, 9.199, 16.966], [6.715, 5.422, 14.357], [0.578, 5.341, 13.462], [9.335, 1.398, 14.016], [8.193, 8.606, 11.586], [10.235, 7.865, 17.194], [2.734, 9.538, 19.856]]}, "run_times": ["melt and quench of 2 cells with the learned potential PET-MAD, 64 runs (166 atoms): 2,776 to 7,722 s each on 4 vCPUs (AMD EPYC, Intel Xeon).", "r²SCAN relaxation, 128 runs (166 atoms): 108 to 814 s each on 16 vCPUs (AMD EPYC, Intel Xeon).", "HSE06 single point, 4 runs (166 atoms): 473 to 689 s each on 16 vCPUs (AMD EPYC)."]}